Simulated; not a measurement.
{"formula": "Mg2NiO3", "space_group": "P-3m1", "property": "phonon spectrum", "method": {"name": "harmonic phonons by finite displacements in r²SCAN+U", "program": "The DFT code for the forces and phonopy 4.13 for the interpolation, with our own scripts for the force constants and sums", "known_error": "In our tests of r²SCAN on magnetic insulators, mostly with a U, the highest optical frequency at Γ, without any longitudinal shift, was typically 1% from the measured one and at worst 35% (17 crystals), and the entropy, which lacks the spins' part, up to 22% too low (4)."}, "notes": ["The force constants are from frozen waves at 8 distinct wavevectors, on a superlattice that is at least 11 Å across.", "The LO–TO splitting is from Born charges and ε∞ found by perturbation theory with PBEsol+U, on the crystal as relaxed in PBEsol+U, with a U of 6.2 eV on Ni, so the longitudinal modes and the highest frequency are less sure than the rest.", "The optical frequencies at Γ are without the shift of the longitudinal modes.", "The sums over the modes are given whether or not the crystal survives to each temperature, and leave out anharmonicity, thermal expansion and the spins' part.", "An instability between the calculated wavevectors could be missed, as could a weak one to a uniform strain.", "The Debye temperature is that of a Debye spectrum with the same mean frequency, and can lie far from the usual one, which rests on the sound waves.", "The dispersion's lines are in the reciprocal axes of the conventional cell, and run from Γ up to the wave that doubles the primitive cell. A point with * is interpolated, which is least sure for the lowest branches, and can make a real mode imaginary. At ζ = 0 the longitudinal modes have their shift for that direction.", "The remaining notes are on the crystal's structure and ground state.", "In our tests on oxides of divalent Mn or Ni, the gap in r²SCAN with a U was mostly too narrow, by up to 1.8 eV.", "r²SCAN+U can choose the wrong magnetic order, or give one to a crystal that really has none."], "caution": "The crystal's structure or ground state is in some doubt; see the notes after the results.", "values": {"has_imaginary_modes": false, "highest_frequency_cm-1": 696, "optical_frequencies_at_gamma_cm-1": [194, 194, 229, 229, 319, 378, 378, 387, 387, 394, 403, 403, 414, 598, 644], "highest_longitudinal_frequency_at_gamma_cm-1": 680, "frequencies_at_zone_boundary_cm-1": {"A": [103, 103, 127, 127, 174, 218, 256, 256, 368, 368, 398, 398, 399, 399, 455, 573, 649, 696], "M": [196, 212, 250, 273, 288, 299, 344, 386, 397, 398, 411, 432, 444, 452, 486, 528, 567, 570], "L": [197, 215, 256, 278, 285, 317, 318, 360, 365, 424, 431, 437, 446, 463, 492, 525, 549, 576]}, "dispersion_cm-1": {"(ζ, 0, 0)": {"ζ = 0": [0, 0, 0, 194, 194, 229, 229, 319, 378, 378, 387, 387, 394, 403, 414, 598, 644, 657], "ζ = 1/8*": [82, 83, 133, 203, 223, 240, 253, 323, 374, 392, 394, 402, 404, 408, 417, 585, 614, 660], "ζ = 1/4": [147, 156, 211, 228, 265, 269, 305, 362, 375, 394, 394, 404, 426, 430, 451, 555, 568, 647], "ζ = 3/8*": [185, 204, 240, 256, 280, 286, 355, 380, 381, 401, 408, 434, 445, 445, 448, 532, 554, 613], "ζ = 1/2": [196, 212, 250, 273, 288, 299, 344, 386, 397, 398, 411, 432, 444, 452, 486, 528, 567, 570]}, "(ζ, ζ, 0)": {"ζ = 0": [0, 0, 0, 194, 194, 229, 229, 319, 378, 378, 387, 387, 394, 403, 414, 598, 644, 657], "ζ = 1/6*": [170, 177, 220, 252, 267, 286, 327, 363, 386, 388, 400, 415, 424, 447, 453, 547, 555, 634], "ζ = 1/4": [211, 218, 241, 283, 316, 338, 350, 372, 408, 414, 417, 423, 451, 456, 474, 520, 539, 576], "ζ = 1/3*": [215, 240, 240, 312, 312, 356, 391, 397, 397, 402, 402, 426, 481, 481, 495, 517, 517, 531], "ζ = 1/2": [196, 212, 250, 273, 288, 299, 344, 386, 397, 398, 411, 432, 444, 452, 486, 528, 567, 570]}, "(0, 0, ζ)": {"ζ = 0": [0, 0, 0, 194, 194, 229, 229, 322, 378, 378, 387, 387, 403, 403, 414, 584, 644, 680], "ζ = 1/8*": [29, 29, 51, 185, 185, 235, 235, 309, 376, 376, 389, 389, 403, 403, 422, 583, 644, 682], "ζ = 1/4*": [58, 58, 100, 166, 166, 245, 245, 279, 372, 372, 393, 393, 402, 402, 438, 578, 646, 688], "ζ = 3/8*": [85, 85, 143, 143, 146, 244, 253, 253, 369, 369, 396, 396, 401, 401, 450, 575, 648, 694], "ζ = 1/2": [103, 103, 127, 127, 174, 218, 256, 256, 368, 368, 398, 398, 399, 399, 455, 573, 649, 696]}}, "density_of_states": {"bin_width_cm-1": 40, "percent_of_modes": [0, 0, 1, 2, 5, 8, 8, 8, 6, 14, 19, 10, 4, 6, 5, 2, 1, 0]}, "mean_frequency_cm-1": 376, "mean_frequency_by_element_cm-1": {"Mg": 349, "Ni": 231, "O": 443}, "debye_temperature_of_the_mean_frequency_K": 722, "widest_gap_cm-1": 0, "zero_point_energy_meV_per_atom": 70.0, "vibrational_free_energy_meV_per_atom": {"50 K": 70, "100 K": 69, "200 K": 64, "298 K": 52, "600 K": -20, "1000 K": -172}, "vibrational_entropy_J_per_K_mol_atoms": {"50 K": 0.2, "100 K": 1.9, "200 K": 8.4, "298 K": 15.1, "600 K": 30.0, "1000 K": 42.2}, "isochoric_heat_capacity_J_per_K_mol_atoms": {"50 K": 0.8, "100 K": 5.0, "200 K": 14.2, "298 K": 18.9, "600 K": 23.2, "1000 K": 24.3}, "isochoric_specific_heat_at_298_K_J_per_g_K": 0.729, "mean_on_site_force_constant_N_per_m": {"Mg": 189, "Ni": 207, "O": 194}, "rms_displacement_along_one_axis_at_298_K_Å": {"Mg": 0.063, "Ni": 0.058, "O": 0.064}, "rms_displacement_along_one_axis_at_0_K_Å": {"Mg": 0.047, "Ni": 0.037, "O": 0.051}, "rms_displacement_by_axis_at_298_K_Å": {"Mg": {"c": 0.064, "perpendicular to c": 0.063}, "Ni": {"c": 0.058, "perpendicular to c": 0.059}, "O": {"c": 0.064, "perpendicular to c": 0.064}}}, "structure": {"cell": {"a": 2.975, "c": 7.231}, "sites": [["Mg", "2d", "1/3", "2/3", 0.3321], ["Ni", "1a", 0, 0, 0], ["O", "1b", 0, 0, 0.5], ["O", "2d", "1/3", "2/3", 0.8319]], "relaxed_in": "r²SCAN+U (U = 2.4 eV on Ni)", "starting_structure": "a calculated one from the Open Quantum Materials Database"}, "ground_state": {"method": "r²SCAN+U", "program": "dft", "energy_above_hull_meV_per_atom": 12, "magnetic_order": "ferromagnetic", "kind_of_order_is_decided_in_this_method": false}, "notes_on_the_results": {"notes": ["The zone's boundary is listed only where a wave doubles the cell. The softest mode there has 69% of its kinetic energy on Ni, 20% on O and 11% on Mg, and moves the atoms mostly perpendicular to c. Ni moves furthest.", "The spectrum has no gap wider than 6 cm⁻¹.", "The forces are those of its calculated ferromagnetic order at 0 K.", "The remaining notes are on the crystal's structure and ground state.", "Another structure of this formula, one from OQMD in space group Immm, lies 9 meV per atom below the crystal.", "The magnetic order is undecided, since the lowest states are too close to rank with confidence.", "The gap depends on the order: in r²SCAN+U and on the same k-points, another state, with opposed spins and no net moment, has a gap that is 0.08 eV wider."]}, "run_times": {"this_property": ["r²SCAN+U single point, 9 runs (6 atoms, 256 k-points, spin-polarised): 8 to 25 s each on 4 vCPUs (AMD EPYC), summing to 3.1 min.", "r²SCAN+U single point, 39 runs (spin-polarised): from 11 s (12 atoms, 128 k-points) to 29 s (24 atoms, 64 k-points) on 16 vCPUs (AMD EPYC), summing to 12 min.", "PBEsol+U single point, 2 runs (6 atoms, spin-polarised): 6 s (243 k-points) and 8 s (735 k-points) on 4 vCPUs (AMD EPYC).", "PBEsol+U relaxation (6 atoms, 243 k-points, spin-polarised, 6 steps): 9 s on 4 vCPUs (AMD EPYC).", "PBEsol+U single point with band energies, 3 runs (6 atoms, 735 k-points, spin-polarised): from 6 s (bands at 7 k-points) to 10 s (bands at 140 k-points) on 4 vCPUs (AMD EPYC), summing to 23 s.", "PBEsol+U DFPT permittivity and Born charges with their ground state (6 atoms, 243 k-points, further k-points of its own for the field's response, spin-polarised): 17 s on 4 vCPUs (AMD EPYC).", "phonopy, phonon spectrum and thermal properties from given force constants (6 atoms): 3 s on 4 vCPUs (AMD EPYC).", "phonopy, phonon density of states from given force constants (6 atoms): 2 s on 4 vCPUs (AMD EPYC).", "phonopy, phonon dispersion from given force constants (6 atoms): 1 s on 4 vCPUs (AMD EPYC).", "Together these used 3.4 vCPU-hours."]}}